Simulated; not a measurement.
{"formula": "La4B4Br5", "space_group": "C2/m", "property": "relaxed structure and formation energy", "method": {"name": "r²SCAN+rVV10", "program": "dft", "known_error": "On compounds with a large volume per atom in our tests, it missed measured formation enthalpies by 0.06 eV per atom and volumes by 1.7% on average. Its competing phases and elements may have used any of our builds. Put on one zero, their energies agreed within 0.13 meV per atom in nine of ten, but about one magnetic run in fifty ended in another state."}, "notes": ["The hull is built from a list of measured and predicted phases of these elements, in the same method. Most of those were relaxed by a learned potential and then loosely by DFT, which in a few left the potential's cell as it was.", "The states at the Fermi level are averaged over about 0.1 eV.", "A label such as La1 counts that element's sites, in the structure's order."], "values": {"formation_energy_eV_per_atom": -1.539, "energy_above_hull_meV_per_atom": 0, "cohesive_energy_eV_per_atom": 5.35, "band_gap_eV": 0.0, "states_at_fermi_level_per_eV_per_atom": 0.05, "unenhanced_sommerfeld_coefficient_mJ_per_K2_per_mol_of_atoms": 0.12, "density_g_per_cm3": 5.0, "volume_Å3_per_atom": 25.5, "magnetic_order": "none", "dimensions_of_bonding": 3, "is_polar": false, "nearest_neighbours_Å": {"B–B": 1.59, "La–B": 2.63, "La–Br": 3.07}, "neighbours": {"La1 and La3": "4 B at 2.63 to 2.84 Å and 5 Br at 3.07 to 3.27 Å", "La2": "4 B (2 at 2.68 and 2 at 2.69 Å) and 6 Br at 3.22 to 3.64 Å", "La4": "4 B (2 at 2.66 and 2 at 2.68 Å) and 4 Br (1 at 3.08, 1 at 3.12 and 2 at 3.24 Å)", "B1 and B2": "3 B (2 at 1.67 to 1.68 and 1 at 1.96 Å, the nearest two 108 to 109° apart) and 4 La at 2.63 to 2.73 Å", "B3": "3 B (1 at 1.59, 1 at 1.67 and 1 at 1.68 Å) and 4 La at 2.68 to 2.84 Å", "Br1": "4 La at 3.24 Å", "Br2": "4 La at 3.34 Å", "Br3": "4 La (2 at 3.07, 1 at 3.18 and 1 at 3.22 Å)", "Br4": "3 La (1 at 3.08 and 2 at 3.09 Å)", "Br5": "5 La (2 at 3.11, 1 at 3.35 and 2 at 3.64 Å)", "Br6": "4 La (1 at 3.12, 2 at 3.15 and 1 at 3.27 Å)"}, "lowest_mixture_of_other_formulas": [{"formula": "La2B3Br", "space_group": "P-6m2", "share_of_atoms": 0.543, "formation_energy_eV_per_atom": -0.967, "structure_is_from": "the Materials Project"}, {"formula": "La2Br5", "space_group": "P2_1/m", "share_of_atoms": 0.412, "formation_energy_eV_per_atom": -2.213, "structure_is_from": "the Materials Project"}, {"formula": "LaB4", "space_group": "P4/mbm", "share_of_atoms": 0.045, "formation_energy_eV_per_atom": -0.637, "structure_is_from": "the Materials Project"}], "energy_above_that_mixture_meV_per_atom": -74}, "measured": ["Measured at an unlisted temperature: a = 18.256 Å, b = 4.294 Å, c = 19.253 Å and β = 118.07° (Astracts, ISBB 96, Baden, Austria, page 1, 1996; COD 1511543). The relaxed volume is 0.4% smaller. In the measured cell, the relaxed fractional coordinates put every atom within 0.09 Å of its measured place.", "Measured: volume 25.61 Å³/atom (diffraction)."], "structure": {"cell": {"a": 18.247, "b": 4.296, "c": 19.122, "beta": 117.77}, "sites": [["La", "4i", 0.1157, 0, 0.3014], ["La", "4i", 0.1581, 0, 0.583], ["La", "4i", 0.3411, 0, 0.2248], ["La", "4i", 0.3722, 0, 0.8768], ["B", "4i", 0.1918, 0, 0.2136], ["B", "4i", 0.2734, 0, 0.3256], ["B", "8j", 0.233, 0.3154, 0.2702], ["Br", "2a", 0, 0, 0], ["Br", "2d", 0, 0.5, 0.5], ["Br", "4i", 0.0401, 0, 0.6666], ["Br", "4i", 0.22, 0, 0.9061], ["Br", "4i", 0.3332, 0, 0.5666], ["Br", "4i", 0.4955, 0, 0.1832]], "relaxed_in": "r²SCAN+rVV10", "before_relaxation": {"source": "a measured one from the Crystallography Open Database", "space_group": "C2/m", "cell": {"a": 18.256, "b": 4.294, "c": 19.253, "beta": 118.07}, "sites": [["La", "4i", 0.1142, 0, 0.3026], ["La", "4i", 0.1588, 0, 0.5829], ["La", "4i", 0.3378, 0, 0.2251], ["La", "4i", 0.3755, 0, 0.8749], ["B", "4i", 0.1881, 0, 0.2134], ["B", "4i", 0.2732, 0, 0.3275], ["B", "8j", 0.2307, 0.3157, 0.2715], ["Br", "2a", 0, 0, 0], ["Br", "2d", 0, 0.5, 0.5], ["Br", "4i", 0.0426, 0, 0.6674], ["Br", "4i", 0.2242, 0, 0.9052], ["Br", "4i", 0.334, 0, 0.5661], ["Br", "4i", 0.4932, 0, 0.1853]]}}, "notes_on_the_results": {"notes": ["DFT reaches this structure both by itself and after a learned potential has taken the relaxation's first steps. No distortion of lower symmetry was looked for, except any that an order of spins or orbitals brings, so the crystal may be unstable against one.", "Through its 4 to 6 Br, each La shares edges with 1 to 6 La, and corners with 5 to 9 La (La–Br–La 82 to 180°). That count leaves out B.", "The formation energy is relative to double hcp La, α-rhombohedral B and solid Br₂.", "Another structure of this formula, in space group C2/m too, lies 1 meV per atom above the crystal, which counts as a tie, and its volume is about 6% smaller.", "No lower state came from starting with parallel spins."]}, "run_times": {"relaxation_and_ground_state": ["The learned potential PET-MAD, first guess at the structure, which DFT may not use (26 atoms): 11 s on 4 vCPUs (Intel Xeon).", "r²SCAN+rVV10 single point, 6 runs (26 atoms): from 13 s (64 k-points, light settings) to 36 s (225 k-points) on 16 vCPUs (AMD EPYC), summing to 2.4 min.", "r²SCAN+rVV10 relaxation, 2 runs (26 atoms, 6 steps): 29 s (40 k-points) and 35 s (80 k-points) on 16 vCPUs (AMD EPYC).", "r²SCAN+rVV10 single point with band energies (26 atoms, 80 k-points, bands at 131 k-points): 93 s on 16 vCPUs (AMD EPYC).", "Together these used 80 vCPU-minutes."]}}